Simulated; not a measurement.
{"formula": "Ba2MgMo4(P2O7)4", "space_group": "P1", "property": "Bader charges", "method": {"name": "r²SCAN+U (U = 2.7 eV on Mo), with Bader's analysis of the density", "program": "our DFT code", "known_error": "In our tests on over 100 crystals, our DFT code's and VASP's mean charges of an element differed by 0.01 e in the median, and by about 0.3 e at most, in perchlorates, where our DFT code's match a calculation with all the electrons."}, "notes": ["Sites are numbered by element in the order of the structure's list, and are given only where an element's atoms differ by 0.05 e or more.", "A Bader charge is not an oxidation state: in a salt it's usually smaller, and in an alloy it also counts how the atoms share the space.", "Our own script averages the atoms' charges, and gives any maximum of the density on a bond between two like atoms of a non-metal or metalloid to those atoms.", "The remaining notes are on the crystal's structure and ground state.", "The gap in r²SCAN+U may be too narrow, but a U on Mo or W can also open a gap in a crystal that is really a metal.", "r²SCAN+U can choose the wrong magnetic order, or give one to a crystal that really has none."], "caution": "The crystal's structure or ground state is in some doubt; see the notes after the results.", "values": {"mean_charges_e": {"Ba": 1.72, "Mg": 1.77, "Mo": 1.84, "P": 3.86, "O": -1.55}, "charges_of_unlike_sites_e": {"Mo1": 1.58, "Mo2": 1.58, "Mo3": 2.1, "Mo4": 2.12, "O1": -1.54, "O2": -1.62, "O3": -1.62, "O4": -1.54, "O5": -1.54, "O6": -1.55, "O7": -1.55, "O8": -1.58, "O9": -1.58, "O10": -1.53, "O11": -1.5, "O12": -1.53, "O13": -1.54, "O14": -1.61, "O15": -1.61, "O16": -1.54, "O17": -1.5, "O18": -1.51, "O19": -1.51, "O20": -1.51, "O21": -1.52, "O22": -1.55, "O23": -1.56, "O24": -1.54, "O25": -1.56, "O26": -1.63, "O27": -1.59, "O28": -1.55}, "mean_basin_volumes_Å3": {"Ba": 25.3, "Mg": 5.2, "Mo": 16.4, "P": 2.9, "O": 16.1}}, "structure": {"cell": {"a": 7.927, "b": 7.99, "c": 10.028, "alpha": 75.96, "beta": 77.59, "gamma": 83.71}, "sites": [["Ba", "1a", 0.0048, -0.01, 0.0119], ["Ba", "1a", 0.4876, 0.4973, 0.5512], ["Mg", "1a", 0.1028, 0.9001, 0.4397], ["Mo", "1a", 0.0041, 0.4783, 0.512], ["Mo", "1a", 0.0073, 0.4811, 0.0274], ["Mo", "1a", 0.4702, 0.0354, 0.2662], ["Mo", "1a", 0.5506, 0.9215, 0.782], ["P", "1a", 0.1967, 0.7777, 0.7352], ["P", "1a", 0.2742, 0.1257, 0.5874], ["P", "1a", 0.2959, 0.6851, 0.2322], ["P", "1a", 0.3635, 0.2203, 0.9583], ["P", "1a", 0.6548, 0.7469, 0.0897], ["P", "1a", 0.7274, 0.2706, 0.8088], ["P", "1a", 0.7572, 0.8614, 0.4764], ["P", "1a", 0.7956, 0.2375, 0.3173], ["O", "1a", 0.0624, 0.718, 0.8638], ["O", "1a", 0.1606, 0.9886, 0.7087], ["O", "1a", 0.173, 0.7327, 0.6015], ["O", "1a", 0.1904, 0.2986, 0.6059], ["O", "1a", 0.1994, 0.3187, 0.9212], ["O", "1a", 0.2159, 0.6947, 0.1102], ["O", "1a", 0.2424, 0.5487, 0.3656], ["O", "1a", 0.2597, 0.0824, 0.4483], ["O", "1a", 0.273, 0.8664, 0.2727], ["O", "1a", 0.3705, 0.04, 0.9281], ["O", "1a", 0.3764, 0.2145, 0.1078], ["O", "1a", 0.3839, 0.7403, 0.7513], ["O", "1a", 0.4589, 0.109, 0.6106], ["O", "1a", 0.5031, 0.6457, 0.2048], ["O", "1a", 0.519, 0.3234, 0.8503], ["O", "1a", 0.5973, 0.8548, 0.4184], ["O", "1a", 0.6293, 0.7405, 0.9468], ["O", "1a", 0.6222, 0.2166, 0.2854], ["O", "1a", 0.6435, 0.9321, 0.1132], ["O", "1a", 0.7294, 0.8152, 0.6334], ["O", "1a", 0.7373, 0.0861, 0.7871], ["O", "1a", 0.772, 0.4047, 0.6713], ["O", "1a", 0.7843, 0.3731, 0.3989], ["O", "1a", 0.8231, 0.6584, 0.1243], ["O", "1a", 0.8198, 0.2792, 0.9214], ["O", "1a", 0.8442, 0.0476, 0.4238], ["O", "1a", 0.914, 0.7512, 0.4178], ["O", "1a", 0.9457, 0.2418, 0.1935]], "relaxed_in": "r²SCAN+U (U = 2.7 eV on Mo)", "starting_structure": "a calculated one from the Materials Project"}, "ground_state": {"method": "r²SCAN+U", "program": "our DFT code", "energy_above_hull_meV_per_atom": 88, "magnetic_order": "ferrimagnetic", "kind_of_order_is_decided_in_this_method": false}, "notes_on_the_results": {"notes": ["The remaining notes are on the crystal's structure and ground state.", "The lowest calculated mixture of competing phases rests on the fitted energy of Mo, with which that metal's compounds are usually off by 0.1 eV for each of its atoms, and seldom by over 0.3. Alloys and other metal-rich compounds of Mo are left out in r²SCAN+U, and one of them might lower the mixture.", "The magnetic order is undecided, since the lowest states are too close to rank with confidence."]}, "run_times": {"this_property": ["Our DFT code, r²SCAN+U single point with Bader charges (43 atoms, 96 k-points, spin-polarised): 4.8 min on 16 vCPUs (AMD EPYC)."]}}